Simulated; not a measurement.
{"formula": "V2RhPt", "space_group": "P4/mmm", "property": "plasma frequency and Fermi velocity", "method": {"name": "r²SCAN", "program": "The DFT code and BoltzTraP2 26.3.1", "known_error": "In our tests on 28 metals, its plasma frequencies missed the measured ones by 13% in the median and were mostly too high, most of all in the magnets Fe and FeSn, at 1.7 and 2.6 times the measured."}, "notes": ["BoltzTraP2 interpolated the bands from 559 irreducible k-points. The sums over the Fermi surface are at 300 K, without spin–orbit coupling. The plasma frequency is Drude's, unscreened. All electrons are taken to have one mean free path λ, which isn't calculated. Correlations that make electrons heavier are left out.", "These are the figures of the magnetic order that is given, and can change much with that order.", "The remaining notes are on the crystal's structure and ground state.", "r²SCAN can give a metal moments that are too large, or that the real one lacks, and can choose the wrong order."], "values": {"plasma_frequency_eV": 5.65, "rms_fermi_velocity_1e5_m_per_s": 4.69, "resistivity_times_mean_free_path_1e-16_ohm_m2": 8.37, "lowest_plasma_frequency_eV": 5.16, "highest_plasma_frequency_eV": 6.53, "resistivity_times_mean_free_path_along_best_axis_1e-16_ohm_m2": 6.45, "resistivity_times_mean_free_path_along_worst_axis_1e-16_ohm_m2": 9.84}, "structure": {"cell": {"a": 3.837, "c": 3.756}, "sites": [["V", "2e", 0, 0.5, 0.5], ["Rh", "1a", 0, 0, 0], ["Pt", "1c", 0.5, 0.5, 0]], "relaxed_in": "r²SCAN", "starting_structure": "a calculated one from the Alexandria database"}, "ground_state": {"method": "r²SCAN", "program": "dft", "energy_above_hull_meV_per_atom": 16, "magnetic_order": "antiferromagnetic"}, "notes_on_the_results": {"notes": ["The plasma frequency is 5.16 eV in the ab plane and 6.53 along c, with a root mean square of 5.65. On their own k-mesh, these sums have 0.77 states per eV and atom at the Fermi level.", "The resistivity times λ is 9.84 × 10⁻¹⁶ Ω m² in the ab plane and 6.45 along c, with a harmonic mean of 8.37."]}, "run_times": {"this_property": ["r²SCAN single point with band energies, 3 runs (4 atoms, 3,744 k-points, spin-polarised): from 17 s (bands at 225 k-points) to 21 s (bands at 320 k-points) on 16 vCPUs (AMD EPYC), summing to 56 s.", "BoltzTraP2, band interpolation and Boltzmann transport, 2 runs (4 atoms, 10 bands): 16 s (225 irreducible k-points) and 19 s (559 irreducible k-points) on 4 vCPUs (AMD EPYC).", "Together these used 17 vCPU-minutes."]}}